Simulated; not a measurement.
{"formula": "YIn2", "space_group": "I4_1/amd", "property": "Bader charges", "method": {"name": "r²SCAN, with Bader's analysis of the density", "program": "our DFT code", "known_error": "In our tests on over 100 crystals, our DFT code's and VASP's mean charges of an element differed by 0.01 e in the median, and by about 0.3 e at most, in perchlorates, where our DFT code's match a calculation with all the electrons."}, "notes": ["Sites are numbered by element in the order of the structure's list, and are given only where an element's atoms differ by 0.05 e or more.", "A Bader charge is not an oxidation state: in a salt it's usually smaller, and in an alloy it also counts how the atoms share the space.", "Our own script averages the atoms' charges, and gives any maximum of the density on a bond between two like atoms of a non-metal or metalloid to those atoms.", "Electrons between the atoms, as in an electride, count as an atom's unless the density has a maximum there."], "caution": "The crystal's structure or ground state is in some doubt; see the notes after the results.", "values": {"mean_charges_e": {"Y": 1.44, "In": -0.72}, "charges_of_unlike_sites_e": {"In1": -0.54, "In2": -0.9}, "mean_basin_volumes_Å3": {"Y": 17.8, "In": 29.2}}, "structure": {"origin_choice": 2, "cell": {"a": 4.591, "c": 28.943}, "sites": [["Y", "8e", 0, 0.25, 0.2983], ["In", "8e", 0, 0.25, 0.1235], ["In", "8e", 0, 0.25, 0.7866]], "relaxed_in": "r²SCAN", "starting_structure": "a calculated one, made by putting other elements into a structure from the Materials Project or the Crystallography Open Database and relaxing it with the learned potential PET-OMat"}, "ground_state": {"method": "r²SCAN", "program": "our DFT code", "energy_above_hull_meV_per_atom": 26, "magnetic_order": "none"}, "notes_on_the_results": {"notes": ["The remaining notes are on the crystal's structure and ground state.", "Another structure of this formula, one built by analogy with a form of LuIn₂, in space group Cmmm, lies 9 meV per atom below the crystal."]}, "run_times": {"this_property": ["Our DFT code, r²SCAN single point with Bader charges (12 atoms, 288 k-points): 26 s on 4 vCPUs (AMD EPYC)."]}}